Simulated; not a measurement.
{"formula": "Ca2YZn2", "space_group": "P4/mbm", "property": "orbital make-up of the electronic states", "method": {"name": "r²SCAN, with Löwdin's projections of the states", "program": "our DFT code", "known_error": "In our tests on 61 crystals, our DFT code and VASP agreed within 0.05 eV on a centre and 1 point on a share nine times in ten, but another choice of orbitals often changes a share by 10 to 60% of itself, and typically moves a centre by 0.1 eV, or by 0.3 for an early metal's d and 0.7 for a metal's p."}, "notes": ["Our DFT code projects the states on free atoms' orbitals, made orthogonal by Löwdin's method, and our own script averages over energy, so counts and shares are approximate.", "A shell's centre is the mean energy of the middle 80% of its filled states, over all its element's atoms, and its marks are the means around their 10% and 90% points. Its count includes its share of the bonds, so a formally empty shell has one too.", "In our tests against measurement (in arXiv:1505.05245 and arXiv:2007.11150), r²SCAN put the d states of Zn and Cd 1.6 to 3.2 eV too high.", "Energies are from the Fermi level, and states are counted down to −17 eV. A shell may have gaps between its marks, so its centre is a mean and needn't be a level. Weight in a distant band can pull a mark far out, and the centre too.", "Densities of states are of both spins, and are converged to about 5%, except beside narrow peaks and in dips. Those at the Fermi level are averaged over about 0.1 eV, so beside a steep edge they take in its tail.", "The rest of the states lies in shells that aren't named, such as most elements' outer s, or in no orbital, as between the atoms. Most metals' empty p shells aren't projected on, so their neighbours' counts and shares take in part of that weight.", "The empty d shell of Ca is projected on for the shares, and not for the counts.", "The d shells of Ca and Y are wide enough to take in part of the neighbours' states, so their weight in the filled states and at the Fermi level can be too high."], "structure": {"cell": {"a": 7.452, "c": 4.924}, "sites": [["Ca", "4g", 0.1734, 0.6734, 0], ["Y", "2b", 0, 0, 0.5], ["Zn", "4h", 0.383, 0.883, 0.5]], "relaxed_in": "r²SCAN", "starting_structure": "a calculated one from the Alexandria database"}, "values": {"filled_shells": {"Y 4d": {"electrons_per_atom": 2.7, "centre_eV": -1.17, "lower_mark_eV": -3.7, "upper_mark_eV": -0.2}, "Zn 3d": {"electrons_per_atom": 10.0, "centre_eV": -7.36, "lower_mark_eV": -7.7, "upper_mark_eV": -7.1}}, "states_at_the_fermi_level_per_eV_per_atom": 0.77, "mean_states_per_eV_per_atom_in_ranges_from_the_fermi_level": {"−1.5 to 0 eV": 0.65, "−0.3 to 0 eV": 0.66, "0 to 0.3 eV": 0.87, "0 to 1.5 eV": 0.92}, "shares_at_the_fermi_level_percent": {"Ca 3d": 34, "Y 4d": 34, "the rest": 31}, "states_at_the_fermi_level_per_eV_per_atom_of_its_element": {"Ca 3d": 0.66, "Y 4d": 1.31, "Zn 3d": 0.008}}, "ground_state": {"method": "r²SCAN", "program": "our DFT code", "energy_above_hull_meV_per_atom": 99, "magnetic_order": "none"}, "notes_on_the_results": {"notes": ["Within 1.5 eV of the Fermi level the density of states, per eV and atom and averaged over about 0.1 eV, is highest (1.14) at +0.55 eV. Within 1.5 eV of the Fermi level it is lowest (0.40) at −1.05 eV."]}, "run_times": {"this_property": ["Our DFT code, r²SCAN single point with density of states, 2 runs (10 atoms, 175 k-points, 1,053-point k-mesh for the density of states): 13 to 15 s each on 16 vCPUs (AMD EPYC).", "Of these, the runs added for the analysis of the shells (methods run: r²SCAN) used 3.5 vCPU-minutes.", "Of these, the runs added for the analysis of the Fermi level (methods run: r²SCAN) used 4.0 vCPU-minutes.", "A calculation may also rest on runs that weren't added for it."]}}